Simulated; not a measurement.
{"property": "hyperfine couplings of a paramagnetic defect, as ESR and ENDOR would see them", "host": "zinc-blende GaP", "formula": "GaP", "defect": "Au on a site of Ga", "symbol": "Au_Ga", "charge": 1, "spin_S": "3/2", "method": "Every coupling is calculated by DFT, and not measured, in the plane-wave PAW program VASP 6.6.1 (a patched build), with the tensors as in Szász, Hornos, Marsman and Gali (Phys. Rev. B 88, 075202). Each is under its method's name: the screened hybrid HSE06; DD-PBE0, an unscreened hybrid with a share of 1/ε∞ = 0.107 of exact exchange (with ε∞ from r²SCAN in our DFT code); the meta-GGA r²SCAN; or the GGA PBEsol. With less exact exchange a trapped carrier tends to spread further. The cell has 216 sites, on r²SCAN's lattice from our DFT code, with one mean-value k-point, a cutoff of 400 eV and the PAW files Au, Ga_GW and P_GW. The starting structure and the spin came from an earlier search over sites, shapes and spins, in r²SCAN and HSE06 in our DFT code. HSE06 relaxed it at that spin, aiming at forces under 0.05 eV/Å. Each method was then made self-consistent at that one structure and spin, from HSE06's orbitals. To show the one k-point's error, which is probably smaller in the hybrids, PBEsol was also run on a 2×2×2 Monkhorst–Pack mesh. The contact term includes VASP's perturbative term for the core's polarisation at Au, which VASP finds with a GGA's potential in every method. It leaves out the frozen core's polarisation at Ga and P. No quadrupole coupling is given for Au and Ga, as the field gradient there depends too much on the PAW file or on spin–orbit coupling. No zero-field splitting is given, since this method can't give one for spins on heavier atoms or on separate anions. The calculation is scalar-relativistic, with no spin–orbit coupling, and so has no g shift and no orbital term. It has no vibrations either. Nuclear spins, moments and abundances are from EasySpin's table, after Stone (IAEA INDC(NDS)-0658 and 0650).", "lab_check": "For transition-metal guests' own nuclei, the method missed its check against 28 measured couplings: HSE06's median error in a coupling's size was 39%, with 8 within 30%. DD-PBE0's was 39%, r²SCAN's 51% and PBEsol's 48%. Even the 16 d³ and d⁵ ions of V to Fe, which have little orbital moment, were all too small in size in HSE06, by 30 to 57%. The 5 d⁷ and d⁸ ions of Co, Ni and Cu, whose orbital term is left out, were all too large, by 15 to 216%. For nuclei other than transition-metal guests' own, the method passed its check against 73 measured couplings of 45 centres: HSE06's median error in a coupling's size was 7%, with 65 within 30%. DD-PBE0's was 7%, r²SCAN's 10% and PBEsol's 19%. HSE06's median error in 16 measured quadrupole couplings' sizes was 8%, and 58 of 71 centres had the point group of their source's model. Signs weren't checked, and many of the measured values were read from abstracts or from others' tables. Another 8 measured centres have no finished calculation.", "known_error": "In tests in HSE06 on a few centres, the largest coupling of the atom with the most spin changed by up to 7% in a cell twice as large (5 centres, in SiC, AlN, Si₃N₄ and HfO₂), by up to 3% with a higher cutoff and finer grids (9 centres), and by under 1% when relaxed further (10). In the first two of those tests, weaker couplings changed by up to 11% and 6%. All of those were at the Γ point. For five more centres in smaller cells of InGaZnO₄, In₂O₃ and ZnO, three of them at a mean-value point, the higher cutoff and finer grids changed none by over 4%. In narrower gaps the spin reaches further, and the errors are larger: for Se⁺ in Si, in PBEsol, 512 sites on a mesh changed the nearest Si's coupling by about 20%, and a weaker one by over a factor of two. Each PAW file was tested on a few small radicals or free ions, against all-electron X2C in PySCF in the same functional, with the coupling's operator by our own code. Each isotope below has VASP's error in a for the worst test with s-like spin, and for the worst with pure p or d spin, whose a comes from polarisation alone, where there was such a test. Those errors are percentages of the all-electron HSE06 value, and a positive one lies on the side away from zero. With p or d spin, much of r²SCAN's and PBEsol's difference from HSE06 in a is this error in the core's treatment, so b and the atoms' spins compare the functionals more fairly. The field gradients weren't tested in that way. Quadrupole couplings of B, Zn, Ga, Ge and In may be somewhat off. Searching 47 defects again, with three times the random moves, found a state that was over 0.1 eV lower at 5 of their 154 stable charges (3%), all in oxides.", "definitions": "Couplings are for H = S·A·I, with the state's whole spin S, and include the sign of the isotope's magnetic moment. The isotropic part a is the contact term. The axial part b is half of the dipolar principal value of largest size, so an axial tensor has a + 2b along its axis and a − b across it. At g = 2, 28.0 MHz splits a line by 1 mT. Vzz is the electric field gradient's principal value of largest size, and η is |Vxx − Vyy|/|Vzz|. In the methods other than HSE06, b and Vzz are from the principal values whose axes lie nearest to HSE06's. An atom's spin is the net spin, in electrons, of all the space that is nearer to it than to any other atom, so a vacancy's is shared among its neighbours. The parts by angular momentum are those within its PAW sphere, which misses much of a diffuse orbital and can take in some of a neighbour's. Places are in Å from the defect's middle. They and the axes are in the Cartesian frame of the primitive cell below. A small v is a vacancy.", "notes": ["Another state, with S = 1/2, was relaxed too, and in HSE06 lies 0.04 eV above this one, which is too close to tell which is the ground state.", "In PBEsol the spin has clearly less symmetry than the point group given, so the values there are means over unlike nuclei or directions.", "In PBEsol and PBEsol on the mesh a level is partly filled, or a filled one lies above an empty one, so there the state isn't a gapped ground state at this spin.", "Spin lies in the d shell of Au. Except in high-spin d⁵ and octahedral d³, the missing orbital term can change its couplings by up to a factor of three, or even their sign."], "structure_in_HSE06": {"in_words": "One Au lies on a 4-fold site of Ga, with 4 P at 2.42 Å.", "atoms_as_element_x_y_z_spin": ["Au 0.00 0.00 0.00 0.50", "P 1.39 1.42 1.38 0.34", "P -1.42 -1.39 1.38 0.34", "P 1.38 -1.39 -1.42 0.34", "P -1.40 1.40 -1.40 0.34"]}, "spin_on_all_atoms_by_element": {"HSE06": {"Au": 0.5, "Ga": 0.27, "P": 2.23}, "DD-PBE0": {"Au": 0.47, "Ga": 0.32, "P": 2.21}, "r²SCAN": {"Au": 0.47, "Ga": 0.28, "P": 2.25}, "PBEsol": {"Au": 0.42, "Ga": 0.39, "P": 2.19}, "PBEsol on the mesh": {"Au": 0.42, "Ga": 0.39, "P": 2.19}}, "isotopes": {"¹⁹⁷Au": {"I": "3/2", "γ/2π_MHz/T": 0.741, "Q_barn": 0.547, "natural_abundance_percent": 100.0, "tests_on_radicals": {"with pure d spin": {"all_electron_a_in_HSE06_MHz": -179, "VASP's_error_percent": {"HSE06": -9, "PBEsol": 14}}, "with s-like spin": {"all_electron_a_in_HSE06_MHz": 2786, "VASP's_error_percent": {"HSE06": 5, "r²SCAN": 8, "PBEsol": 12}}, "VASP's_error_in_b_in_HSE06_percent": 25}}, "³¹P": {"I": "1/2", "γ/2π_MHz/T": 17.251, "natural_abundance_percent": 100.0, "tests_on_radicals": {"with s-like spin": {"all_electron_a_in_HSE06_MHz": 1159, "VASP's_error_percent": {"HSE06": 2, "r²SCAN": -4, "PBEsol": 3}}, "with pure p spin": {"all_electron_a_in_HSE06_MHz": 131, "VASP's_error_percent": {"HSE06": 14, "r²SCAN": -21, "PBEsol": 31}}, "VASP's_error_in_b_in_HSE06_percent": -1}}, "⁶⁹Ga": {"I": "3/2", "γ/2π_MHz/T": 10.248, "Q_barn": 0.171, "natural_abundance_percent": 60.108, "tests_on_radicals": {"with s-like spin": {"all_electron_a_in_HSE06_MHz": 1783, "VASP's_error_percent": {"HSE06": 1, "r²SCAN": -4, "PBEsol": 1}}, "with pure p spin": {"all_electron_a_in_HSE06_MHz": -310, "VASP's_error_percent": {"HSE06": 6, "r²SCAN": 39, "PBEsol": 2}}, "VASP's_error_in_b_in_HSE06_percent": 3}}}, "about_the_shells": "No symmetry was imposed on the runs. The approximate point group has those of the crystal's operations that keep the nearby atoms within 0.07 Å (0.2 Å in a flexible network, if its bonds match), and the main spins and their couplings within 15%, in HSE06 or on a mesh if one was run. Spins and tensors are averaged over it, since the supercell and its k-point often have less symmetry than the defect. Where they split like nuclei by more than that, the group found is too low. A shell is the nuclei of one element that lie about as far from the defect's middle and whose principal values match within about 5% of the largest, by symmetry or by chance. Its values are their mean, and its place, neighbours and axis are those of one of them. Only the defect's own atoms, those with the most spin and the most strongly coupled are given, and none that lies nearly as close to the defect's image in the next cell. The values are for one frozen structure, whose spin can be gathered on fewer atoms than ESR finds. A real centre that hops or tunnels between like distortions shows their average, and one on another of the host's sites may differ.", "approximate_point_group": "Td", "shells": [{"nucleus": "¹⁹⁷Au", "count": 1, "role": "the defect's own and the one with the most spin in HSE06", "place_Å": "0.00 0.00 0.00", "neighbours": "4 P at 2.42 Å", "spin_on_each_atom": {"HSE06": 0.497, "DD-PBE0": 0.468, "r²SCAN": 0.468, "PBEsol": 0.419, "PBEsol on the mesh": 0.419}, "spin_in_its_sphere_in_HSE06": {"s": -0.017, "p": 0.147, "d": 0.276}, "isotropic_a_MHz": {"HSE06": -59.7, "DD-PBE0": -42.3, "r²SCAN": -45.6, "PBEsol": -22.3, "PBEsol on the mesh": -22.4}, "core's_part_of_a_in_HSE06_MHz": -15.2, "axial_b_MHz": {"HSE06": 0.0, "DD-PBE0": 0.0, "r²SCAN": 0.0, "PBEsol": 0.0, "PBEsol on the mesh": 0.0}, "principal_values_in_HSE06_MHz": [-59.7, -59.7, -59.7]}, {"nucleus": "³¹P", "count": 4, "place_Å": "1.39 1.42 1.38", "from_the_nearest_atom_with_the_most_spin_Å": 2.42, "neighbours": "3 Ga at 2.36 to 2.37 Å and 1 Au at 2.42 Å", "spin_on_each_atom": {"HSE06": 0.344, "DD-PBE0": 0.31, "r²SCAN": 0.309, "PBEsol": 0.266, "PBEsol on the mesh": 0.267}, "spin_in_its_sphere_in_HSE06": {"s": 0.01, "p": 0.195, "d": 0.004}, "isotropic_a_MHz": {"HSE06": 44.6, "DD-PBE0": 37.1, "r²SCAN": 58.9, "PBEsol": 38.7, "PBEsol on the mesh": 38.4}, "axial_b_MHz": {"HSE06": 33.6, "DD-PBE0": 28.7, "r²SCAN": 28.1, "PBEsol": 22.6, "PBEsol on the mesh": 22.7}, "principal_values_in_HSE06_MHz": [112, 11.0, 11.0], "axis_of_b_in_HSE06": "0.58 0.58 0.58"}, {"nucleus": "³¹P", "count": 12, "place_Å": "4.09 -1.36 -4.11", "from_the_nearest_atom_with_the_most_spin_Å": 5.95, "neighbours": "4 Ga at 2.36 to 2.37 Å", "spin_on_each_atom": {"HSE06": 0.041, "DD-PBE0": 0.041, "r²SCAN": 0.041, "PBEsol": 0.039, "PBEsol on the mesh": 0.04}, "spin_in_its_sphere_in_HSE06": {"s": 0.002, "p": 0.025}, "isotropic_a_MHz": {"HSE06": 10.4, "DD-PBE0": 9.6, "r²SCAN": 13.5, "PBEsol": 10.5, "PBEsol on the mesh": 10.4}, "axial_b_MHz": {"HSE06": 5.45, "DD-PBE0": 5.29, "r²SCAN": 5.21, "PBEsol": 4.87, "PBEsol on the mesh": 4.91}, "principal_values_in_HSE06_MHz": [21.3, 5.0, 4.92], "axis_of_b_in_HSE06": "-0.65 0.38 0.65"}, {"nucleus": "⁶⁹Ga", "count": 12, "place_Å": "2.72 -2.73 0.00", "from_the_nearest_atom_with_the_most_spin_Å": 3.85, "neighbours": "4 P at 2.35 to 2.37 Å", "spin_on_each_atom": {"HSE06": 0.015, "DD-PBE0": 0.016, "r²SCAN": 0.014, "PBEsol": 0.018, "PBEsol on the mesh": 0.018}, "spin_in_its_sphere_in_HSE06": {"s": -0.002, "p": 0.007, "d": 0.011}, "isotropic_a_MHz": {"HSE06": -8.89, "DD-PBE0": -5.81, "r²SCAN": -5.1, "PBEsol": -0.84, "PBEsol on the mesh": -0.97}, "axial_b_MHz": {"HSE06": 1.83, "DD-PBE0": 1.76, "r²SCAN": 1.65, "PBEsol": 1.63, "PBEsol on the mesh": 1.64}, "principal_values_in_HSE06_MHz": [-10.8, -10.6, -5.23], "axis_of_b_in_HSE06": "-0.60 0.60 -0.53"}, {"nucleus": "³¹P", "count": 12, "place_Å": "6.80 -1.36 -6.83", "from_the_nearest_atom_with_the_most_spin_Å": 9.74, "neighbours": "4 Ga at 2.36 Å", "spin_on_each_atom": {"HSE06": 0.01, "DD-PBE0": 0.011, "r²SCAN": 0.012, "PBEsol": 0.013, "PBEsol on the mesh": 0.013}, "spin_in_its_sphere_in_HSE06": {"p": 0.006}, "isotropic_a_MHz": {"HSE06": 2.73, "DD-PBE0": 2.79, "r²SCAN": 4.03, "PBEsol": 3.44, "PBEsol on the mesh": 3.34}, "axial_b_MHz": {"HSE06": 1.09, "DD-PBE0": 1.14, "r²SCAN": 1.16, "PBEsol": 1.15, "PBEsol on the mesh": 1.14}, "principal_values_in_HSE06_MHz": [4.9, 1.77, 1.52], "axis_of_b_in_HSE06": "-0.69 0.20 0.69"}, {"nucleus": "⁶⁹Ga", "count": 12, "place_Å": "2.72 -5.45 -2.74", "from_the_nearest_atom_with_the_most_spin_Å": 6.67, "neighbours": "4 P at 2.36 Å", "spin_on_each_atom": {"HSE06": -0.001, "DD-PBE0": -0.001, "r²SCAN": -0.001, "PBEsol": 0.0, "PBEsol on the mesh": 0.0}, "spin_in_its_sphere_in_HSE06": {"s": -0.001, "p": -0.002, "d": 0.001}, "isotropic_a_MHz": {"HSE06": -3.72, "DD-PBE0": -3.42, "r²SCAN": -3.81, "PBEsol": -2.92, "PBEsol on the mesh": -2.94}, "axial_b_MHz": {"HSE06": -0.1, "DD-PBE0": -0.1, "r²SCAN": -0.14, "PBEsol": -0.1, "PBEsol on the mesh": -0.11}, "principal_values_in_HSE06_MHz": [-3.93, -3.71, -3.52]}, {"nucleus": "⁶⁹Ga", "count": 12, "place_Å": "5.44 0.01 5.44", "from_the_nearest_atom_with_the_most_spin_Å": 7.7, "neighbours": "4 P at 2.36 Å", "spin_on_each_atom": {"HSE06": 0.005, "DD-PBE0": 0.005, "r²SCAN": 0.005, "PBEsol": 0.006, "PBEsol on the mesh": 0.006}, "spin_in_its_sphere_in_HSE06": {"p": 0.004, "d": 0.002}, "isotropic_a_MHz": {"HSE06": 0.68, "DD-PBE0": 0.98, "r²SCAN": 1.1, "PBEsol": 1.84, "PBEsol on the mesh": 1.82}, "axial_b_MHz": {"HSE06": 0.63, "DD-PBE0": 0.61, "r²SCAN": 0.61, "PBEsol": 0.58, "PBEsol on the mesh": 0.59}, "principal_values_in_HSE06_MHz": [1.94, 0.05, 0.04], "axis_of_b_in_HSE06": "0.60 -0.53 0.60"}, {"nucleus": "⁶⁹Ga", "count": 4, "place_Å": "5.44 -5.44 -5.47", "from_the_nearest_atom_with_the_most_spin_Å": 9.44, "neighbours": "4 P at 2.36 Å", "spin_on_each_atom": {"HSE06": 0.0, "DD-PBE0": 0.0, "r²SCAN": 0.0, "PBEsol": 0.001, "PBEsol on the mesh": 0.001}, "isotropic_a_MHz": {"HSE06": -1.16, "DD-PBE0": -1.2, "r²SCAN": -1.39, "PBEsol": -1.05, "PBEsol on the mesh": -1.03}, "axial_b_MHz": {"HSE06": 0.02, "DD-PBE0": 0.03, "r²SCAN": 0.03, "PBEsol": 0.04, "PBEsol on the mesh": 0.04}, "principal_values_in_HSE06_MHz": [-1.18, -1.18, -1.11]}], "agreement_between_methods": {"about": "Each is against HSE06. The overlap is 1 − Σ|s − s′|/Σ(|s| + |s′|) over all atoms, and is 1 where their spins are the same. The counts and the mean are over the shells above that have a principal value of 5 MHz or more in HSE06, and the mean is of the changes' sizes, in the principal value whose axis lies nearest to that of HSE06's largest.", "DD-PBE0": {"overlap_of_the_atoms'_spins": 0.94, "shells_with_the_same_sign_of_a": "4 of 4", "same_strongest_shell": true, "mean_change_in_the_largest_principal_value_percent": 20}, "r²SCAN": {"overlap_of_the_atoms'_spins": 0.94, "shells_with_the_same_sign_of_a": "4 of 4", "same_strongest_shell": true, "mean_change_in_the_largest_principal_value_percent": 19}, "PBEsol": {"overlap_of_the_atoms'_spins": 0.87, "shells_with_the_same_sign_of_a": "4 of 4", "same_strongest_shell": true, "mean_change_in_the_largest_principal_value_percent": 43}}, "host_crystal": {"space_group": "F-43m", "primitive_cell_Å": ["2.7260 -2.7260 0.0000", "-2.7260 0.0000 -2.7260", "2.7260 2.7260 0.0000"], "supercell_matrix": [[-3, -6, -3], [-3, 0, 3], [-3, 0, -3]], "nearest_image_Å": 16.4}, "run_times": ["a rough start in PBEsol or PBEsol+U, an HSE06 relaxation, and the couplings in HSE06 and then in the three other methods, and in PBEsol on a mesh, in VASP (216 atoms): 12,420 s on 32 vCPUs (Intel Xeon).", "a rough start in PBEsol or PBEsol+U and an HSE06 relaxation of the other state, in VASP (216 atoms): 8,155 s on 32 vCPUs (Intel Xeon)."]}